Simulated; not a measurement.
{"formula": "MoFe2P12", "space_group": "Pbcn", "property": "point defect", "of": {"defect": "Mo vacancy"}, "method": {"name": "HSE06 supercell at one k-point, with the atoms held where r²SCAN left them after a search in PBEsol, and corrected for its size", "program": "VASP 6.6.1, with our DFT code for the band gap and the permittivities, and pydefect 0.10.1 for the correction"}, "notes": ["Charges from +2 to −4 were calculated, in a supercell of 120 atoms whose images lie 11.4 Å apart. There, at one mean-value k-point, away from Γ, VASP relaxed 19 defect structures with PBEsol, and then, with r²SCAN, the best at each charge that the defect held. A relaxation stops, often at its first step in the second functional, once it is predicted to gain under 4 meV more in the first or 8 meV in the second, and that gain is counted. One that runs out of steps may have up to 50 meV left. The size correction (after Kumagai and Oba) uses a static permittivity of 23 to 24 by axis, from our DFT code's perturbation theory with r²SCAN. That functional gives this crystal a direct gap of only 0.53 eV, so the permittivity is a rough one, from a coarse k-mesh that avoids the points of high symmetry.", "HSE06 may make the gap of a non-magnetic compound of Fe far too wide, as it does pyrite's by over 1 eV, so levels may lie nearer one edge or both than is given.", "The remaining notes are on the crystal's structure and ground state.", "r²SCAN puts the magnetic metals Cr, Fe and Co too low in energy beside many of their compounds, so one that has been made can seem unstable, most of all where that element is among its competing phases."], "caution": "Some of these results are doubtful; see the notes after them.", "structure": {"cell": {"a": 13.734, "b": 5.676, "c": 11.102}, "sites": [["Mo", "4c", 0, 0.1001, 0.25], ["Fe", "8d", 0.1505, 0.3961, 0.5417], ["P", "8d", 0.0081, 0.2461, 0.6012], ["P", "8d", 0.0872, 0.4381, 0.3559], ["P", "8d", 0.0917, 0.235, 0.0609], ["P", "8d", 0.1686, 0.016, 0.8044], ["P", "8d", 0.1893, 0.3807, 0.7295], ["P", "8d", 0.2025, 0.0315, 0.5002]], "relaxed_in": "r²SCAN", "starting_structure": "a measured one from the Crystallography Open Database"}, "values": {"host_band_gap_eV": 0.64, "stable_charges": [0, -1], "further_charges_may_be_stable": true, "transition_levels": [{"charges": "0/-1", "above_valence_band_eV": 0.46, "below_conduction_band_eV": 0.18}]}, "ground_state": {"method": "r²SCAN", "program": "our DFT code", "energy_above_hull_meV_per_atom": 3, "magnetic_order": "none"}, "notes_on_the_results": {"notes": ["VASP then ran HSE06 on three of the defect's structures and on the perfect cell, with the atoms held. Those are the states that were stable in r²SCAN or might become so, and the hybrid hasn't tested any other charge. The valence-band top is the perfect cell's highest level, moved by r²SCAN's step from its k-point to the true top, and the gap of 0.6 eV is HSE06's by our DFT code.", "As the Fermi level rises through the gap, the defect's charge goes from 0 to −1. (0/−1) lies 0.46 eV above the valence-band top and 0.18 eV below the conduction-band bottom. No positive state was found to be stable in the gap.", "Counting from the valence-band top, the study from r²SCAN's energies, in the same gap, has (0/−1) not settled.", "At a charge of 0, its 8 nearest P (at first 2.48 to 2.57 Å away) move by under 0.05 Å on average. At a charge of −1, with one unpaired electron and 54% of the atoms' spin on three Fe and three P, its 8 nearest P (at first 2.48 to 2.57 Å away) move by under 0.05 Å on average.", "The study in r²SCAN has these doubts, which the hybrid hasn't tested. Two or more of the vacancy's holes can bond the anions around it in many ways, and the search began from few of those. In our tests on cations' vacancies a wider one lowered some states by over 1 eV, and changed the stable charges of 25 of 38, mostly by adding a positive one low in the gap. So at the charges that hold that many holes the energy may be too high, and a stable charge or a level may be missing or wrong.", "The remaining notes are on the crystal's structure and ground state.", "In r²SCAN, a gap as narrow as this crystal's is often half the real one, or less."], "on_the_method": {"known_error": "This sort of defect wasn't checked systematically, but donors' levels deeper than 0.1 eV were 0.3 eV from measured ones on average, and anion vacancies' 0.5 eV."}}, "run_times": {"this_property": ["Our DFT code, r²SCAN single point (60 atoms, 12 k-points): 29 s on 4 vCPUs (AMD EPYC).", "Our DFT code, HSE06 single point with band energies (60 atoms, 8 k-points, bands at 2 k-points): 6.2 min on 32 vCPUs (AMD EPYC).", "Our DFT code, r²SCAN single point with band energies (60 atoms, 45 k-points, bands at 4 k-points): 18 s on 16 vCPUs (AMD EPYC).", "Our DFT code, r²SCAN DFPT permittivity and Born charges with their ground state (60 atoms, 12 k-points): 30 min on 16 vCPUs (AMD EPYC).", "Our DFT code, r²SCAN DFPT Γ-point phonons with their ground state (60 atoms, 12 k-points): 11 h on 16 vCPUs (AMD EPYC).", "pydefect, finite-size charge corrections, 24 runs: 2 to 4 s each on 4 vCPUs (AMD EPYC), summing to 69 s.", "Its runs, timed or not, include those on the perfect crystal, and the semilocal search for the defect's structures."]}}